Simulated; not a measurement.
{"formula": "Mg2VO4", "space_group": "I4_1/amd", "property": "barrier to an ion's migration", "of": {"ion": "O", "charge": -2, "mechanism": "interstitial", "path": "the easiest"}, "method": {"name": "r²SCAN+U (U = 1 eV on V) in a supercell, on paths from nudged elastic bands in the learned potential PET-OMat", "program": "The DFT code, with UPET 0.3.1 and ASE 3.30 for the paths", "known_error": "For insulators' own interstitials we have compared only four barriers with measurements, and plain r²SCAN was 0.2 to 0.4 eV too low for F in three fluorites, and 0.06 for Ag in AgBr; none of those tests was on a magnet."}, "notes": ["Those differ slightly, which adds to the error of any difference between the runs, and can by itself fail a check.", "The barrier is the least energy, above the lowest form of one isolated interstitial, at which the hops that were found join into an endless path. The energy to make the interstitial, its binding to other defects, and zero-point motion are left out.", "The potential's own figures, the hops' lengths and the size corrections come from structures that the learned potential PET-OMat relaxed and DFT didn't. The potential was trained on PBE, and has no notion of charge.", "Each energy has its own size correction, for the strain between the defect and its periodic copies, which the potential finds in a cell of 224 atoms. By a sum over point charges, the charge's interaction with its copies makes the barrier too high by about 0.5 eV divided by the static permittivity, which wasn't calculated.", "The search follows a limited number of forms and hops, and can miss a lower path.", "Fixed settings of the search for hops, unless a run says otherwise: BFGS relaxes the defect's forms to 0.015 eV/Å or for 150 steps, whichever comes first. Each hop is first relaxed halfway along, in up to 5 of the roomiest ways past the atoms in between. Only hops that may bear on a barrier, and a few more, get a band, by one of those ways. Another way gets one only if its middle lies below that band's top, so a lower way can be missed. A band starts with 5 to 9 images between its ends, and has springs of 1 eV/Å² and the improved tangent. FIRE moves it to 0.3 eV/Å or for 25 steps, and then, with its top image climbing and looser limits for the others, to 0.04 eV/Å or for 80 steps. A band that passes a resting place is split there. A top image that hasn't settled is then moved on its own, by BFGS. A hop is given up if its ends relax to other places, if over 0.12 eV/Å is left on its top image, or if an atom jumps over 2.2 Å between images. In a larger cell BFGS relaxes each form and saddle to 0.01 eV/Å or for 110 steps, with a saddle kept from moving along its band. Any band still running 120 minutes into the search is stopped, and so is any relaxation at 180 minutes.", "Fixed settings of DFT's correction of a hop: it takes up to 10 quasi-Newton steps, which start from the potential's force constants and move no atom over 0.2 Å. They end once the next is predicted to change the energy by under 0.02 eV, or 0.06 after the last that is allowed, and that change is added. A saddle whose first forces reach 0.15 eV/Å (rms) is also tested by a step off it, if any step is left.", "The remaining notes are on the crystal's structure and ground state.", "A real form can lie above another if it is made at high pressure or temperature. DFT can also misrank two forms, as r²SCAN puts rutile above anatase, and hcp Co above bcc.", "r²SCAN+U can choose the wrong magnetic order, or give one to a crystal that really has none.", "A U can give moments to a compound with one d electron that really has none, as it does the metal SrVO₃, and VO₂, whose ions really pair."], "caution": "Some of these results are doubtful; see the notes after them.", "values": {"barrier_eV": 0.13, "path_crosses_the_crystal": "along c", "hops_calculated_in_DFT": [{"between": "form A and form A", "atoms_move_by_Å": [1.25, 1.16, 1.16], "saddle_above_the_lowest_form_eV": 0.13}], "neighbours_of_the_ion_that_moves_farthest": {"at_the_limiting_saddle": "1 V at 1.81 Å and 2 Mg at 1.94 to 2.01 Å", "nearest_other_atom_there": "O at 2.27 Å", "nearest_V_there_had_they_not_moved": "1.88 Å"}, "size_correction_in_the_barrier_eV": -0.1, "by_the_learned_potential_alone": {"barrier_eV": 0.18, "energies_along_the_limiting_hop_without_size_correction_eV": [0.0, 0.16, 0.28, 0.21, 0.13, 0.27, 0.23, 0.1, 0.02], "limiting_hop_bows_by_Å": 0.0}}, "structure": {"origin_choice": 2, "cell": {"a": 5.84, "c": 8.467}, "sites": [["Mg", "8c", 0, 0, 0], ["V", "4b", 0, 0.25, 0.375], ["O", "16h", 0, 0.0018, 0.2454]], "relaxed_in": "r²SCAN+U (U = 1 eV on V)", "starting_structure": "a calculated one from the Materials Project"}, "ground_state": {"method": "r²SCAN+U", "program": "dft", "energy_above_hull_meV_per_atom": 43, "magnetic_order": "ferromagnetic", "kind_of_order_is_decided_in_this_method": false}, "notes_on_the_results": {"notes": ["The supercell has 56 atoms and repeats every 8.3 Å, with the crystal's lattice held. The interstitial is made by adding O²⁻, against a uniform background charge, so no polaron goes with it.", "As the potential relaxes it, without DFT, the interstitial can rest in several forms. Form A is a pair of O atoms 2.21 Å apart, in place of one on a site of O. Form B, which is 1.05 eV higher, is at (0.29, 0.11, 0.00), with 1 V at 1.94 Å, 1 Mg at 2.00 Å and 1 O at 1.50 Å. Form C, which is 1.08 eV higher, is a pair of O atoms 1.50 Å apart, in place of one on a site of O. Form D, which is 0.75 eV higher, is at (0.50, 0.00, 0.00), with 2 V at 1.63 to 1.83 Å and 6 O at 2.20 to 2.35 Å.", "The path passes a resting place that DFT didn't calculate, and that the potential, on a structure that it alone relaxed, puts within 0.13 eV of the lowest form. If DFT had it lower than that form, the barrier would be higher by the difference.", "In the potential, and before any correction for the cell's size, the limiting hop has a resting place on the way, 0.15 eV below the saddle.", "The supercell's net moment is 8.0 μB with the interstitial at rest, and 8.0 at the saddle. Each was started from one pattern of spins, and other states of the spins or orbitals, which weren't searched, could shift the barrier.", "On the potential's interstitial and saddle, r²SCAN+U found forces of 0.49 eV/Å (rms). Relaxing them in r²SCAN+U moved atoms by up to 0.13 Å. That took 4 steps for the interstitial and 5 steps for the saddle.", "Of 21 candidate hops, the potential has a finished band for 5. With no correction for the cell's size, it has the limiting hop's top at 0.28 eV. The lowest hops that this calculation left to the potential are one from form A to form A, of 1.68 Å along a, with its top at 0.26 eV; one from form A to form A, in which 3 atoms move, but not in step, by 1.55, 1.25 and 1.25 Å, at 0.29 eV; one from form A to form A, in which 3 atoms move together, by 1.25, 1.16 and 0.79 Å, at 0.30 eV. Those with no finished band include one from form C to form C, in which 3 atoms move, by 1.42, 0.79 and 0.79 Å, whose roughly relaxed middle lies at 0.19 eV (though its saddle is probably over 0.56).", "No barrier is given for all three directions, since one candidate hop's saddle wasn't reached or wasn't sought, and the learned potential's rough energy halfway along it leaves open that this hop gives a lower path.", "To the potential this lattice is squeezed, with a mean pressure of 7.4 GPa, which can shift its own values. PET-OMat learned the oxides and fluorides of V with a Hubbard U. PET-OMat takes no spins as input, and learned mostly from parallel ones.", "In the supercell the potential has 0.28 eV for the saddle that limits its own easiest path, and on the same structures, with no atom moved, a second potential, MACE-MPA-0, has 0.27 eV.", "The remaining notes are on the crystal's structure and ground state.", "Another structure of this formula, one built by analogy in space group Imma, lies 29 meV per atom below the crystal.", "The magnetic order is undecided, since the lowest states are too close to rank with confidence.", "The gap depends on the order: in r²SCAN+U and on the same k-points, another state, with opposed spins and no net moment, has a gap that is 0.11 eV wider."]}, "run_times": {"this_property": ["The learned potential PET-OMat, relaxations and nudged elastic bands for an interstitial's hops, then single points of the smaller cell in MACE-MPA-0 (57 atoms, at least 5 paths, minima and saddles relaxed again with 225 atoms): 8.7 min on 16 vCPUs (AMD EPYC).", "The learned potential PET-OMat, finite-difference Hessian to precondition DFT's steps, 2 runs (57 atoms): 34 to 39 s each on 4 vCPUs (Intel Xeon).", "r²SCAN+U single point, 11 runs (57 atoms, 8 k-points, spin-polarised, charged cell): 36 s to 2.3 min each on 16 vCPUs (AMD EPYC), summing to 11 min.", "r²SCAN+U single point (57 atoms, 8 k-points, spin-polarised, charged cell): 2.0 min on 16 vCPUs (AMD EPYC).", "Together these used 5.9 vCPU-hours."]}}